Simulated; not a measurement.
{"step": "Rh(acac)(cod)* + O* → Rh(CH3C(O)CHC(CH2)O)(cod)* + OH*", "abbreviations": {"acac": "acetylacetonate, C5H7O2", "cod": "1,5-cyclooctadiene, C8H12"}, "face": "Rh(111)", "about": "Part of a network of reactions for the thermal atomic layer deposition of Rh on itself. The slab was cut from the crystal at rev-vdW-DF2's lattice (a = 3.811 Å), and is 6.6 Å thick, with its lowest 50% of atoms held. In rev-vdW-DF2's tests of this slab with Cl, CO and an adatom, a finer k-mesh than the energies' moved an energy of adsorption by up to 0.01 eV (0.6%), a wider cell (where the site was the same) by 0.04 eV (2.1%), and more held layers by 0.06 eV (3.0%), where the percentages are of those energies' mean size. The clean slab has no moment in rev-vdW-DF2, but r²SCAN+rVV10 has a magnetic state that is 3 meV an atom lower, which isn't used.", "method": "Plane-wave PAW DFT in our DFT code. rev-vdW-DF2 made the structures and vibrations, from starts that learned potentials proposed, and r²SCAN+rVV10, optB88-vdW and RPBE are single points on those structures. optB88-vdW is close kin to rev-vdW-DF2, so their agreement shows little, and RPBE has no dispersion, so it binds large fragments too weakly. A star marks what is adsorbed. Each fragment is alone in its cell on a clean face, where a film that grows is crowded and rough. Energies are electronic, with no zero-point energy unless they say so. The slab is Rh100, with its lowest 50 atoms held, in a cell of 1.57 nm² by 25 Å, with a dipole correction. Its k-mesh is 2×2 shifted for structures and 3×3 for energies, which are extrapolated from a Gaussian smearing of 0.2 eV. Each energy had a search for lower electronic states. rev-vdW-DF2's also tested for a magnet, and the other methods have spin only where it found one. Wavenumbers are with the slab held still, so by the reduced mass the stretch of a bond to one of its atoms is too low, by up to about half where that atom is much the lighter. Reactants and products are each at their lowest found, and apart, from runs that aren't among those timed here. For a metal complex that any cycle doses, a whole silane, H2, O2, O3 and N2O, that is only among the forms in which it lands from the gas. Atoms count as bonded within 1.22 times the sum of their covalent radii plus 0.1 Å, and hollows of different stacking aren't told apart.", "search": "The learned potential PET-MAD began 18 scans and 40 guesses with the bonds half made, and refined the lowest, which it also tried at 24 other places. Another learned potential climbed from 32 copies of the lowest tops. DFT tried 2 of the lowest paths, and a lower one may exist. Moves between sites and conformers are taken to be faster than the step. One calculator jumped between all these structures, which is the likely cause of any warning on its trajectory's energy.", "known_errors": ["Against 15 barriers of small molecules on Ru, Rh, Ir and NiAl, derived from measurements (three are those of functionals that match molecular beams, one of them RPBE), the mean absolute error was 0.41 eV (46% of the mean size) in rev-vdW-DF2, 0.50 (55%) in r²SCAN+rVV10, 0.35 (39%) in optB88-vdW and 0.16 (18%) in RPBE. On average rev-vdW-DF2 put the 7 from the gas 0.56 eV (77%) too low, the 5 splittings on the surface 0.29 eV (31%) too low and the 3 recombinations 0.28 eV (22%) too high. In rev-vdW-DF2, 29 differences between them of over 0.2 eV (0.87 on average) were 58% off, and 86% had the right sign. So rev-vdW-DF2 missed our pass mark (0.2 eV and 25%, with differences under 50% off and 85% right in sign). RPBE met it. Trends between faces are barely tested. No measured case had a halogen, a precursor or a large ligand, or was on Mo or a silicide.", "In all 26 whole reactions that were checked against tabulated enthalpies (of metal halides, carbonyls and RuO₄), all four methods put the way from the gaseous precursor to the film too far uphill, by a mean 1.6 to 1.9 eV a molecule (47% to 57% of the mean size). Their spread doesn't show this error, and how it's shared among the steps is unknown.", "A random 162 steps were searched again on PET-MAD alone, about three times as hard and from another seed. In rev-vdW-DF2 its top was over 0.1 eV lower (about 14% of a typical barrier) in 24, and that much higher in 11. Only 10 of the lower ones were converged saddles that lead to the products, and those were at most 0.5 eV lower.", "As a test of the program alone, VASP made r²SCAN+rVV10 single points on the same structures for 1099 steps of smaller fragments without spin. Its barriers differed from our DFT code's by a mean 0.004 eV (0.6% of their mean size), and by at most 0.03."], "outcome": "The top is a saddle that was converged on DFT's forces, with a negative curvature along its mode. DFT relaxations from its two sides gave the structures before and after it. Those could stop at 0.05 eV/Å, so either may be a shelf and no true minimum.", "top_above_the_reactants_eV": {"rev-vdW-DF2": 1.04, "r²SCAN+rVV10": 1.08, "optB88-vdW": 1.05, "RPBE": 1.06, "range": "0.04 eV, 4% of their mean size (0.04 eV without RPBE)"}, "reaction_energy_eV": {"rev-vdW-DF2": -0.01, "r²SCAN+rVV10": -0.15, "optB88-vdW": 0.03, "RPBE": 0.12, "range": "0.27 eV, of values near zero (0.18 eV without RPBE)", "signs": "differ, but only by RPBE's"}, "rates": {"about": "By transition-state theory, at kT/h over the highest in free energy of the top and the two sides, with no tunnelling, diffusion or count of equivalent paths. Where two fragments meet, a constant is per site, and is to be multiplied by both coverages. The adsorbate's atoms vibrate harmonically on a rigid slab, with imaginary modes and those under 50 cm⁻¹ raised to that, which understates the entropy of what is loosely bound.", "°C": [200, 300, 400], "forward": {"rev-vdW-DF2_zero_point_change_to_the_top_eV": -0.14, "rev-vdW-DF2_prefactor_over_the_top_at_300_°C_per_s": "5.8e+12", "log10_rate_constant_per_s": {"rev-vdW-DF2": [3.1, 4.8, 6.1], "r²SCAN+rVV10": [2.8, 4.5, 5.8], "optB88-vdW": [3.1, 4.8, 6.0], "RPBE": [3.0, 4.7, 5.9], "range": [0.3, 0.3, 0.3], "range_without_RPBE": [0.3, 0.3, 0.3]}}, "backward": {"rev-vdW-DF2_zero_point_change_to_the_top_eV": -0.12, "rev-vdW-DF2_prefactor_over_the_top_at_300_°C_per_s": "3.8e+12", "log10_rate_constant_per_s": {"rev-vdW-DF2": [2.7, 4.4, 5.6], "r²SCAN+rVV10": [0.9, 2.9, 4.3], "optB88-vdW": [3.1, 4.8, 5.9], "RPBE": [3.9, 5.4, 6.5], "range": [3.0, 2.5, 2.2], "range_without_RPBE": [2.2, 1.9, 1.6]}}}, "in_rev-vdW-DF2": {"apart": {"Rh(acac)(cod)*": "Rh to 2 Rh; C to 1 Rh (×3); O to 1 Rh (×2)", "O*": "O to 3 Rh", "Rh(CH3C(O)CHC(CH2)O)(cod)*": "Rh to 2 Rh; C to 1 Rh (×4); O to 1 Rh (×2)", "OH*": "O to 3 Rh"}, "along_the_path": {"before": {"eV_against_the_top_on_the_structures_mesh": -0.9, "parting_C2–H4_Å": 1.1, "forming_H4–O36_Å": 2.44, "bonded": "Rh to 2 Rh; C to 1 Rh (×3); O to 1 Rh (×2); O to 3 Rh"}, "top": {"eV_against_the_top_on_the_structures_mesh": 0.0, "parting_C2–H4_Å": 1.44, "forming_H4–O36_Å": 1.18, "bonded": "Rh to 2 Rh; O to 1 Rh (×2); C to 1 Rh (×2); O to 3 Rh"}, "after": {"eV_against_the_top_on_the_structures_mesh": -0.13, "parting_C2–H4_Å": 1.97, "forming_H4–O36_Å": 1.0, "bonded": "Rh to 1 Rh; O to 1 Rh (×2); C to 1 Rh (×2); O to 3 Rh"}}, "at_the_top": {"bonds_to_the_slab_Å": {"Rh1–Rh(s)": [2.97, 3.15], "O7–Rh(s)": [2.16], "C8–Rh(s)": [2.18], "C10–Rh(s)": [2.19], "O15–Rh(s)": [2.12], "O36–Rh(s)": [2.09, 2.09, 2.12]}, "own_bonds_Å": {"C2–C6": 1.41, "Rh1–O7": 2.13, "C6–O7": 1.33, "C6–C8": 1.46, "C8–C10": 1.44, "C10–C11": 1.51, "Rh1–O15": 2.11, "C10–O15": 1.37, "Rh1–C16": 2.11, "Rh1–C18": 2.13, "C16–C18": 1.41, "C18–C20": 1.51, "C20–C23": 1.54, "Rh1–C26": 2.14, "C23–C26": 1.52, "Rh1–C28": 2.11, "C26–C28": 1.41, "C28–C30": 1.51, "C16–C33": 1.52, "C30–C33": 1.53, "H4–O36": 1.18}, "bader_charge_e": -0.87, "bader_charges_e": {"Rh1": 0.64, "C2": -0.15, "C6": 0.61, "O7": -1.07, "C8": -0.09, "C10": 0.51, "C11": 0.02, "O15": -1.03, "C16": -0.07, "C18": -0.08, "C20": 0.04, "C23": 0.04, "C26": -0.09, "C28": -0.06, "C30": 0.06, "C33": 0.05, "O36": -0.92}, "work_function_eV": {"clean": 5.42, "with_it": 4.09}, "d_band_centre_of_the_bonded_atoms_when_clean_eV": -1.77, "largest_move_of_a_slab_atom_Å": 0.24, "wavenumbers_cm-1": "1158i 43 57 69 75 87 93 115 161 169 177 190 222 229 242 251 263 268 277 285 331 336 363 371 379 383 391 429 449 480 500 512 530 561 564 607 626 655 661 687 765 780 812 814 817 852 860 873 875 890 910 946 958 961 965 984 988 992 1001 1047 1075 1104 1132 1152 1167 1173 1188 1190 1211 1223 1238 1256 1278 1283 1297 1308 1316 1338 1344 1350 1372 1378 1395 1415 1418 1421 1444 1452 1461 1488 2721 2827 2873 2887 2900 2907 2910 2919 2938 2951 2956 2991 3013 3017 3020 3027 3041 3110", "structure_Å": "Rh1 0.00 0.00 2.74; C2 -1.34 3.77 3.39; H3 -0.34 4.04 3.75; H4 -1.54 4.77 2.39; H5 -2.18 4.01 4.04; C6 -1.43 2.58 2.64; O7 -0.31 2.03 2.17; C8 -2.73 1.98 2.34; H9 -3.57 2.54 2.76; C10 -2.97 0.56 2.19; C11 -4.23 -0.01 2.80; H12 -4.01 -0.27 3.85; H13 -4.55 -0.95 2.30; H14 -5.07 0.71 2.77; O15 -1.98 -0.38 2.12; C16 1.23 0.71 4.31; H17 0.94 1.76 4.42; C18 2.05 0.37 3.20; H19 2.39 1.20 2.56; C20 2.89 -0.87 3.18; H21 3.73 -0.79 3.90; H22 3.38 -0.93 2.18; C23 2.09 -2.17 3.40; H24 2.46 -2.94 2.71; H25 2.25 -2.57 4.42; C26 0.59 -2.01 3.17; H27 0.18 -2.67 2.38; C28 -0.35 -1.55 4.12; H29 -1.38 -1.87 3.96; C30 -0.04 -1.08 5.53; H31 -0.93 -0.55 5.90; H32 0.10 -1.95 6.20; C33 1.17 -0.14 5.56; H34 2.10 -0.72 5.66; H35 1.12 0.51 6.45; O36 -1.71 5.42 1.42; Rh(s) 0.97 -0.78 0.04; Rh(s) -0.34 1.60 0.05; Rh(s) -3.10 1.56 0.24; Rh(s) -1.74 -0.79 0.06; Rh(s) -1.73 3.91 -0.03; Rh(s) -3.12 6.24 0.06; Rh(s) -0.35 6.24 0.05"}}, "notes": ["Rh(acac)(cod)* is taken as it lands from the gas, with no full bond from its Rh to the slab. A form with one may be much lower, and may be the one in which it lands on another face.", "Whatever has over nine atoms other than H is in a wider cell than the rest. Each energy is taken against its own cell's clean slab."], "run_times": ["a search for a fragment's poses with the learned potential PET-MAD (135 atoms): 2,110 s on 16 vCPUs (AMD EPYC).", "a search for a step's saddles with the learned potential PET-MAD (136 atoms): 3,387 s on 16 vCPUs (AMD EPYC).", "rev-vdW-DF2 search for a saddle and its ends in our DFT code, with the learned potential PET-MAD choosing the steps (136 atoms): 3,257 s on 16 vCPUs (Intel Xeon).", "rev-vdW-DF2 relaxation of a slab in our DFT code (100 atoms): 59 s on 16 vCPUs (AMD EPYC).", "rev-vdW-DF2 single point on a slab in our DFT code, with a search for lower electronic states, 3 runs (100 to 136 atoms): 37 to 1,515 s each on 16 vCPUs (AMD EPYC, Intel Xeon).", "r²SCAN+rVV10 single point on a slab in our DFT code, with a search for lower electronic states, 2 runs (100 to 136 atoms): 352 to 563 s each on 16 vCPUs (AMD EPYC, Intel Xeon).", "optB88-vdW single point on a slab in our DFT code, with a search for lower electronic states, 2 runs (100 to 136 atoms): 75 to 170 s each on 16 vCPUs (AMD EPYC).", "RPBE single point on a slab in our DFT code, with a search for lower electronic states, 2 runs (100 to 136 atoms): 57 to 109 s each on 16 vCPUs (AMD EPYC).", "searches for saddles and their ends with a learned potential, and not DFT (136 atoms): 8 s on one shared H100.", "rev-vdW-DF2 force constants of an adsorbate by finite differences in our DFT code, 6 runs (136 atoms): 1,434 to 4,836 s each on 16 vCPUs (AMD EPYC, Intel Xeon)."]}